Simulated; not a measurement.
{"series": "Ions by the loss of C2H4 from Cu(C2H4)X, in the gas", "what_changes": "the ligand X", "about": "These values are gathered from the members' own records, and the series may have further members that aren't given here. A pair of members is compared in the methods that have both. The methods disagree on it if two put it in opposite orders, each by more than any stated margin, and it's otherwise too close to tell if one is within that margin. Signs are counted likewise. A percentage is null where the mean size is within the margin. Agreement between methods doesn't show that they're right.", "quantities": [{"quantity": "the threshold at 0 K of dissociative ionisation, in eV", "methods_and_checks": ["A threshold is the least energy that an electron has to bring for the parts at rest, with no barrier or resonance calculated, and a negative one means that the step gives out energy. Single points in PySCF, in a triple-zeta basis with diffuse functions (quadruple zeta for CCSD(T)), on ωB97X-D3(BJ) structures, with a shared spin–orbit shift and, unless the value is vertical, zero-point energy. A member may never have been made. Each ion has the lowest form that any start reached. Other isomers weren't searched for, and may lie lower. The check that follows covers only the members that are marked as within it. On 16 measured thresholds of dissociative ionisation (of halomethanes, three hydrides and three carbonyls), ωB97M-V is off by a mean of 0.25 eV (2.1%), which passes the limit of 3% that was set beforehand, as do its trends."], "members": [{"member": "e⁻ + CuCp(C2H4) → CuCp⁺ + C2H4 + 2 e⁻ (X = Cp)", "note": "ωB97M-V is 0.41 eV from CCSD(T) for this value, so the main value is unsure.", "ωB97M-V": 9.14, "PBE0-D3(BJ)": 9.26, "r²SCAN-D4": 9.58, "B2GP-PLYP-D3(BJ)": 9.49, "CCSD(T)": 9.54}, {"member": "e⁻ + CuCl(C2H4) → CuCl⁺ + C2H4 + 2 e⁻ (X = Cl)", "ωB97M-V": 11.61, "PBE0-D3(BJ)": 11.65, "r²SCAN-D4": 11.87, "B2GP-PLYP-D3(BJ)": 11.88, "CCSD(T)": 11.94}, {"member": "e⁻ + Cu(acac)(C2H4) → Cu(acac)⁺ + C2H4 + 2 e⁻ (X = acac, acetylacetonato)", "note": "The double hybrid lies 0.85 eV outside the other functionals' range for this value. Either side may be wrong, as where one determinant describes a species badly.", "ωB97M-V": 9.23, "PBE0-D3(BJ)": 9.14, "r²SCAN-D4": 9.27, "B2GP-PLYP-D3(BJ)": 10.12}, {"member": "e⁻ + Cu(nacnac)(C2H4) → Cu(nacnac)⁺ + C2H4 + 2 e⁻ (X = nacnac, N,N'-dimethyl-2,4-pentanediiminato)", "note": "In the reference determinant of B2GP-PLYP-D3(BJ), Cu(nacnac)⁺ is a mixture of spins (⟨S²⟩ is 0.91, against 0.75 for a pure doublet), which makes B2GP-PLYP-D3(BJ) less sure.", "ωB97M-V": 7.93, "PBE0-D3(BJ)": 8.04, "r²SCAN-D4": 8.36, "B2GP-PLYP-D3(BJ)": 8.35}], "agreement": {"margin": 0.05, "all methods": {"on_each_member's_sign": {"agree": 4, "disagree": 0}, "on_each_pair's_order": {"agree": 5, "disagree": 1}}, "PBE0-D3(BJ) against ωB97M-V": {"on_each_member's_sign": {"agree": 4, "disagree": 0}, "on_each_pair's_order": {"agree": 5, "disagree": 1}, "mean_difference": 0.045, "mean_absolute_difference_as_percent_of_the_mean_size": 0.9, "mean_absolute_difference_in_changes_between_members_as_percent_of_their_mean_size": 6.3}, "r²SCAN-D4 against ωB97M-V": {"on_each_member's_sign": {"agree": 4, "disagree": 0}, "on_each_pair's_order": {"agree": 5, "disagree": 1}, "mean_difference": 0.292, "mean_absolute_difference_as_percent_of_the_mean_size": 3.1, "mean_absolute_difference_in_changes_between_members_as_percent_of_their_mean_size": 12.3}, "B2GP-PLYP-D3(BJ) against ωB97M-V": {"on_each_member's_sign": {"agree": 4, "disagree": 0}, "on_each_pair's_order": {"agree": 6, "disagree": 0}, "mean_difference": 0.482, "mean_absolute_difference_as_percent_of_the_mean_size": 5.1, "mean_absolute_difference_in_changes_between_members_as_percent_of_their_mean_size": 17.3}, "CCSD(T) against ωB97M-V": {"on_each_member's_sign": {"agree": 2, "disagree": 0}, "on_each_pair's_order": {"agree": 1, "disagree": 0}, "mean_difference": 0.365, "mean_absolute_difference_as_percent_of_the_mean_size": 3.5, "mean_absolute_difference_in_changes_between_members_as_percent_of_their_mean_size": 2.8}}}, {"quantity": "the threshold at 0 K of dissociative attachment, with the electron on what remains, in eV", "methods_and_checks": ["A threshold is the least energy that an electron has to bring for the parts at rest, with no barrier or resonance calculated, and a negative one means that the step gives out energy. Single points in PySCF, in a triple-zeta basis with diffuse functions (quadruple zeta for CCSD(T)), on ωB97X-D3(BJ) structures, with a shared spin–orbit shift and, unless the value is vertical, zero-point energy. A member may never have been made. Each ion has the lowest form that any start reached. Other isomers weren't searched for, and may lie lower. Thresholds of attachment aren't checked against measurements."], "members": [{"member": "e⁻ + CuCp(C2H4) → CuCp⁻ + C2H4 (X = Cp)", "note": "CuCp⁻ keeps 1 imaginary mode, of up to 67i cm⁻¹, which pushing the atoms that way didn't remove.", "ωB97M-V": 0.9, "PBE0-D3(BJ)": 0.96, "r²SCAN-D4": 1.17, "B2GP-PLYP-D3(BJ)": 1.1, "CCSD(T)": 1.15}, {"member": "e⁻ + CuCl(C2H4) → CuCl⁻ + C2H4 (X = Cl)", "ωB97M-V": 0.29, "PBE0-D3(BJ)": 0.31, "r²SCAN-D4": 0.48, "B2GP-PLYP-D3(BJ)": 0.44, "CCSD(T)": 0.47}, {"member": "e⁻ + Cu(acac)(C2H4) → Cu(acac)⁻ + C2H4 (X = acac, acetylacetonato)", "ωB97M-V": 1.2, "PBE0-D3(BJ)": 1.25, "r²SCAN-D4": 1.5, "B2GP-PLYP-D3(BJ)": 1.44}], "agreement": {"margin": 0.05, "all methods": {"on_each_member's_sign": {"agree": 3, "disagree": 0}, "on_each_pair's_order": {"agree": 3, "disagree": 0}}, "PBE0-D3(BJ) against ωB97M-V": {"on_each_member's_sign": {"agree": 3, "disagree": 0}, "on_each_pair's_order": {"agree": 3, "disagree": 0}, "mean_difference": 0.0433, "mean_absolute_difference_as_percent_of_the_mean_size": 5.4, "mean_absolute_difference_in_changes_between_members_as_percent_of_their_mean_size": 4.4}, "r²SCAN-D4 against ωB97M-V": {"on_each_member's_sign": {"agree": 3, "disagree": 0}, "on_each_pair's_order": {"agree": 3, "disagree": 0}, "mean_difference": 0.253, "mean_absolute_difference_as_percent_of_the_mean_size": 31.8, "mean_absolute_difference_in_changes_between_members_as_percent_of_their_mean_size": 12.1}, "B2GP-PLYP-D3(BJ) against ωB97M-V": {"on_each_member's_sign": {"agree": 3, "disagree": 0}, "on_each_pair's_order": {"agree": 3, "disagree": 0}, "mean_difference": 0.197, "mean_absolute_difference_as_percent_of_the_mean_size": 24.7, "mean_absolute_difference_in_changes_between_members_as_percent_of_their_mean_size": 9.9}, "CCSD(T) against ωB97M-V": {"on_each_member's_sign": {"agree": 2, "disagree": 0}, "on_each_pair's_order": {"agree": 1, "disagree": 0}, "mean_difference": 0.215, "mean_absolute_difference_as_percent_of_the_mean_size": 36.1, "mean_absolute_difference_in_changes_between_members_as_percent_of_their_mean_size": 11.5}}}]}